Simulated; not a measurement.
{"formula": "La3CoGa3Si2", "space_group": "P-62m", "property": "electric field gradients and quadrupole couplings", "method": {"name": "r²SCAN", "program": "dft", "known_error": "In our tests on 74 crystals, none a known magnet or with a U, 83 quadrupole couplings lay typically 10% from the measured ones, but small ones can be far off, and in four salts with nearly degenerate d orbitals Fe's Mössbauer splittings were mostly 1.6 to 3 times too large."}, "notes": ["The gradients are for atoms at rest. Vzz is the tensor's principal value of largest size. A coupling is the size of eQVzz/h, for the isotope's tabulated quadrupole moment Q (Stone, IAEA, INDC(NDS)-0833, 2021).", "The gradients are those of the magnetic state, whose order, uneven filling of the orbitals or slight distortion can give a site a gradient or an asymmetry that the structure's symmetry forbids. Where it makes a site's atoms differ, the largest is given. An NQR line leaves out the hyperfine field of that order, which would split it.", "The remaining notes are on the crystal's structure and ground state.", "r²SCAN puts the magnetic metals Cr, Fe and Co too low in energy beside many of their compounds, so one that has been made can seem unstable, most of all where that element is among its competing phases.", "r²SCAN can give a metal moments that are too large, or that the real one lacks, and can choose the wrong order."], "caution": "Some of these results are doubtful; see the notes after them.", "structure": {"cell": {"a": 7.201, "c": 4.334}, "sites": [["La", "3f", 0.3987, 0, 0], ["Co", "1a", 0, 0, 0], ["Ga", "3g", 0.7753, 0, 0.5], ["Si", "2d", "1/3", "2/3", 0.5]], "relaxed_in": "r²SCAN", "starting_structure": "a guess, made by putting other elements into a known structure and scaling its cell"}, "values": {"sites": {"La": {"Vzz_1e21_V_per_m2": 6.15, "asymmetry": 0.86, "isotope": "139La", "quadrupole_coupling_size_MHz": 30.7, "highest_NQR_line_MHz": 6.04}, "Co": {"Vzz_1e21_V_per_m2": 6.32, "asymmetry": 0.0, "isotope": "59Co", "quadrupole_coupling_size_MHz": 64.2, "highest_NQR_line_MHz": 13.8}, "Ga": {"Vzz_1e21_V_per_m2": -7.62, "asymmetry": 0.08, "Vzz_axis": "along c", "isotope": "69Ga", "quadrupole_coupling_size_MHz": 31.5, "highest_NQR_line_MHz": 15.8}, "Si": {"Vzz_1e21_V_per_m2": -5.46, "asymmetry": 0.0}}}, "ground_state": {"method": "r²SCAN", "program": "dft", "energy_above_hull_meV_per_atom": 182, "magnetic_order": "antiferromagnetic"}, "notes_on_the_results": {"notes": ["By Löwdin's projections, Ga's p orbital along the axis of Vzz holds 0.87 electrons, and the two across it 0.65 each on average. These counts move charge from anions to cations, so they compare only between sites with like neighbours, and to about 0.03 electron. In our tests such counts followed large changes of a gradient, but not always those of about 10%.", "At La, Co and Si, a coarser mesh of k-points may change the gradient by up to a quarter, or by 0.04 × 10²¹ V/m² where it is small.", "Where the asymmetry is near 1, Vzz's sign and axis say little."]}, "run_times": {"this_property": ["r²SCAN single point with electric field gradients, 2 runs (18 atoms, spin-polarised): 39 s (294 k-points) and 79 s (648 k-points) on 16 vCPUs (AMD EPYC).", "r²SCAN single point (18 atoms, 294 k-points, spin-polarised): 44 s on 16 vCPUs (AMD EPYC).", "Together these used 43 vCPU-minutes."]}}